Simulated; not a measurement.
{"compound": "Ti(C5Me5)(C7H15N2)(Me)2", "formula": "C19H36N2Ti", "g_per_mol": 340.4, "ligands_with_charges_guessed_from_their_bond_lengths": {"C5Me5": "Cc1c(C)c(C)[c-](C)c1C, bound by 5 C in the start", "C7H15N2": "CCN=C[N-]C(C)(C)C, bound by 2 N in the start", "Me": "[CH3-], bound by 1 C in the start"}, "crystal": "This packing is hypothetical. The start is the measured structure of Zr(C5Me5)(C7H15N2)(Me)2 (at 203 K, 2004, doi:10.1021/om049835z; COD 4063033), with its Zr replaced by Ti. A real crystal of the compound, if there is one, may pack or join in another way, which would probably make it less volatile. Some of its sites were disordered, and only one of each was kept. As it's used here, it's in P2_1/c and is made of molecules, with 4 C19H36N2Ti in a primitive cell.", "method": "Plane-wave PAW DFT in VASP 6.6.1, at 520 eV, without spin–orbit coupling. rev-vdW-DF2 relaxed the crystal, with its cell and in its starting symmetry unless a mode at Γ proved clearly unstable, and the free molecule. r²SCAN-D4, r²SCAN+rVV10 and, in all but the dearest crystals, PBE0-D4 are single points on those structures. The compound is taken to stay this crystal and to evaporate whole: melting, other crystal forms, the loss of a ligand and decomposition weren't calculated, so a value doesn't show that it can be sublimed. Each molecule is in a cube that keeps it over 9 Å from its images, with a dipole correction. The crystal's k-mesh is 2×2×1 for its energies, in a primitive cell of 9.8×11.6×17.1 Å, and repeats over at least 10.5 Å for its relaxation. PBE0's exact exchange is cut off at 7 Å in both phases. No larger or smaller molecule was tried in the vapour. Its vibrations weren't calculated, so it has no vapour pressure, and the crystal's stability is untested.", "known_errors": ["In a check against measurements, rev-vdW-DF2 met our marks for enthalpies and temperatures, but missed our mark for changes between like compounds. They're mostly halides, carbonyls, cyclopentadienyls and β-diketonates, with no amide or alkoxide. Some vibrations, single points and gases' shapes were redone after its first scores.", "On 69 measured crystals the enthalpy's mean error was 13% in rev-vdW-DF2, 13% in r²SCAN-D4, 19% in r²SCAN+rVV10 and 11% in PBE0-D4, with biases of +8%, +3%, +17% and +3%. Part of that is the measurements', as two of one compound differ by 13% on average, in the 39 that have several. In rev-vdW-DF2 the change between 92 like pairs was off by 14 kJ/mol (81% of its mean size), with the right sign in 40 of the 53 changes of 10 kJ/mol or more.", "On 29, the kelvins at which a measured pressure is reached were off by 8%, 12%, 8% and 12%, in that order of methods, and the pressures by a mean 1.0, 1.6, 1.0 and 1.7 powers of ten. For the 16 metal-organics, hypothetical packings included, log10 of the calculated pressure over the measured one averaged +1.2, +1.9, +0.1 and +2.4, and 9 M(acac)3's entropies of sublimation were 12 to 20% too high, which r²SCAN+rVV10's high enthalpies offset.", "Hypothetical packings were off by 24% in 25 enthalpies and 15% in 6 temperatures, in rev-vdW-DF2. The worst temperature, ZrBr4's, was off by -44%.", "A second DFT program, our DFT code, repeated 44 early crystals' static energies on the same structures. It differed by a mean 1.5% in r²SCAN+rVV10, but was always lower in rev-vdW-DF2: by 4 to 7% for compounds with carbon, and by up to 18% for halides.", "In small crystals, 680 eV (six tested) or finer grids (five) moved the static energies by 0.6% at most. Another 3 Å on the least vacuum and the mesh's least repeat (eleven) moved them by up to 0.3%, or 2% in SbI3. A larger cell for the vibrations moved six crystals' entropies by up to 1.6%, and their lowest optical modes by up to 7%, but in 39 whose first cell had forces of over 0.04 eV/Å it moved the entropy by up to 6%, and in 17 of those a low mode by 10 to 58%. ", "For a random 30 early molecules of over 35 atoms, a longer search of the gas's shapes, from another seed, gained at most 0.6 kJ/mol (0.3% of the static energy). "], "spin": {"net_unpaired_electrons": "0", "about": "The lowest that was found in r²SCAN, for the molecule in its starting shape. It's held in both phases, with the crystal's molecules parallel.", "others_in_kJ_per_mol_above_it": {"2": 192}}, "sublimation": [{"change": "Ti(C5Me5)(C7H15N2)(Me)2, crystal → Ti(C5Me5)(C7H15N2)(Me)2, gas", "static_energy_kJ_per_mol": {"rev-vdW-DF2": 128.0, "r²SCAN-D4": 111.1, "r²SCAN+rVV10": 132.9, "PBE0-D4": 100.2, "range": "32.7 kJ/mol, 28% of their mean size"}, "enthalpy_at_298_K_kJ_per_mol_guessed_as_2RT_less": {"rev-vdW-DF2": 123.1, "r²SCAN-D4": 106.2, "r²SCAN+rVV10": 127.9, "PBE0-D4": 95.3, "range": "32.6 kJ/mol, 29% of their mean size"}}], "parts_of_the_first_static_energy_kJ_per_mol": {"parting_the_rigid_molecules_in_rev-vdW-DF2": 135.1, "their_relaxing_in_the_gas_in_rev-vdW-DF2": -7.1, "the_D4_term_of_r²SCAN-D4": 77.3, "the_D4_term_of_PBE0-D4": 121.1}, "in_rev-vdW-DF2": {"mean_bonds_Å": {"relaxed_crystal": {"Ti–N": 2.185, "Ti–C": 2.324}, "gas": {"Ti–N": 2.178, "Ti–C": 2.325}}, "crystal": {"density_g_per_cm3": 1.192, "short_contacts_between_molecules_Å": {"H···H": 2.11, "C···H": 2.89, "C···C": 3.5}, "space_group": "P2_1/c", "hall_symbol": "-P 2ybc", "cell_Å_and_degrees": [9.79, 11.595, 17.06, 90.0, 101.745, 90.0], "fractional_sites": "Ti 0.2940 0.1418 0.6076; N 0.0704 0.1744 0.5782; N 0.1682 0.0804 0.6919; C 0.9022 0.3034 0.4898; C 0.0528 0.0555 0.8061; C 0.2957 0.9856 0.8134; C 0.0989 0.8821 0.7256; C 0.2849 0.3318 0.7563; C 0.5593 0.1638 0.7822; C 0.2427 0.4306 0.5806; C 0.6571 0.1504 0.6189; C 0.4751 0.3227 0.4969; C 0.9568 0.1812 0.5084; C 0.1535 0.0011 0.7578; C 0.3927 0.9773 0.6134; C 0.2611 0.1280 0.4801; C 0.0557 0.1016 0.6360; C 0.3696 0.2980 0.6960; C 0.4854 0.2206 0.7066; C 0.3467 0.3407 0.6158; C 0.5312 0.2137 0.6326; C 0.4474 0.2895 0.5768; H 0.8133 0.3020 0.4384; H 0.9829 0.3603 0.4747; H 0.8659 0.3412 0.5413; H 0.0911 0.1412 0.8286; H 0.0449 0.0005 0.8577; H 0.9469 0.0661 0.7695; H 0.3703 0.9427 0.7828; H 0.2854 0.9320 0.8653; H 0.3388 0.0697 0.8357; H 0.9947 0.8873 0.6863; H 0.0907 0.8237 0.7755; H 0.1712 0.8432 0.6913; H 0.3159 0.2840 0.8127; H 0.1729 0.3160 0.7335; H 0.2974 0.4245 0.7708; H 0.5564 0.0689 0.7786; H 0.5154 0.1900 0.8338; H 0.6704 0.1894 0.7949; H 0.1488 0.4271 0.6066; H 0.2098 0.4210 0.5152; H 0.2881 0.5177 0.5920; H 0.6463 0.1237 0.5560; H 0.6777 0.0723 0.6560; H 0.7508 0.2060 0.6338; H 0.5478 0.3968 0.5030; H 0.3791 0.3488 0.4551; H 0.5229 0.2517 0.4690; H 0.8700 0.1253 0.5181; H 0.9913 0.1461 0.4555; H 0.3062 0.9153 0.5941; H 0.4482 0.9523 0.6740; H 0.4658 0.9704 0.5723; H 0.3568 0.1101 0.4577; H 0.2107 0.2056 0.4495; H 0.1890 0.0543 0.4643; H 0.9541 0.0586 0.6348"}, "gas": {"Ti(C5Me5)(C7H15N2)(Me)2": {"search": "The learned potential OrbMol-v2 relaxed 32 shaken starts, with any groups turned, and no other isomer tried. DFT relaxed the shape that it has in the crystal's start, and the potential's lowest. They ended within 0.3 kJ/mol.", "ligand_atoms_at_bonding_distance": "Ti has 7 C and 2 N", "dipole_D": 2.09, "structure_Å": "Ti 0.003 -0.628 -0.154; N 1.651 -0.293 1.210; N 1.414 0.974 -0.641; C 1.950 -1.072 3.541; C 3.013 0.982 -2.550; C 2.705 3.026 -1.106; C 0.884 2.290 -2.640; C -2.579 0.722 -2.112; C -3.009 -2.196 -0.933; C -1.364 2.546 0.264; C -2.176 -2.165 2.123; C -1.075 0.783 2.803; C 2.505 -1.036 2.121; C 2.005 1.799 -1.720; C 0.097 -1.311 -2.173; C 0.379 -2.665 0.383; C 2.213 0.487 0.299; C -2.169 0.263 -0.747; C -2.373 -1.047 -0.218; C -1.622 1.071 0.291; C -1.969 -1.045 1.153; C -1.493 0.263 1.463; H 2.624 -1.640 4.201; H 0.965 -1.561 3.560; H 1.836 -0.056 3.947; H 2.520 0.112 -3.007; H 3.846 0.620 -1.927; H 3.441 1.601 -3.355; H 1.996 3.605 -0.495; H 3.095 3.680 -1.901; H 3.554 2.737 -0.467; H 0.338 1.445 -3.081; H 1.306 2.893 -3.458; H 0.173 2.917 -2.084; H -2.456 -0.070 -2.864; H -1.997 1.592 -2.445; H -3.644 1.016 -2.115; H -2.912 -2.103 -2.023; H -4.088 -2.248 -0.701; H -2.567 -3.159 -0.636; H -1.532 2.971 -0.735; H -0.333 2.791 0.567; H -2.046 3.064 0.961; H -1.450 -2.134 2.948; H -2.089 -3.148 1.640; H -3.184 -2.103 2.569; H -1.869 1.422 3.231; H -0.160 1.391 2.739; H -0.886 -0.030 3.516; H 3.515 -0.579 2.125; H 2.631 -2.074 1.759; H 1.145 -1.633 -2.316; H -0.135 -0.546 -2.931; H -0.551 -2.185 -2.352; H -0.341 -3.364 -0.073; H 0.411 -2.852 1.468; H 1.379 -2.883 -0.037; H 3.307 0.674 0.318"}}}, "run_times": ["r²SCAN single point on a molecule, to choose its spin, in VASP, 2 runs (58 atoms): 153 to 181 s each on 16 vCPUs (AMD EPYC).", "rev-vdW-DF2 relaxation of a crystal and its cell in VASP (232 atoms): 1,878 s on 32 vCPUs (AMD EPYC).", "single points on a crystal, up to r²SCAN+rVV10, in VASP (232 atoms): 640 s on 32 vCPUs (AMD EPYC).", "single points on a crystal, up to PBE0, in VASP (232 atoms): 3,689 s on 32 vCPUs (AMD EPYC).", "rev-vdW-DF2 single point on a molecule in its crystal's shape, in VASP (58 atoms): 264 s on 16 vCPUs (AMD EPYC).", "a search of a molecule's shapes, with the learned potential OrbMol-v2 (58 atoms): 270 s on 8 vCPUs (Intel Xeon).", "rev-vdW-DF2 relaxation of a molecule in VASP, 2 runs (58 atoms): 1,044 to 2,170 s each on 16 vCPUs (AMD EPYC).", "single points on a molecule, up to r²SCAN+rVV10, in VASP (58 atoms): 442 s on 16 vCPUs (Intel Xeon).", "single points on a molecule, up to PBE0, in VASP (58 atoms): 292 s on 16 vCPUs (AMD EPYC)."]}